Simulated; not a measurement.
{"property": "capture of carriers at a defect's level", "host": "zinc-blende CdTe", "formula": "CdTe", "space_group": "F-43m", "defect": "Te on a site of Cd", "symbol": "Te_Cd", "level": "(+2/+1)", "series": ["Capture at the levels of Te_Cd in zinc-blende CdTe", "Capture at the (+2/+1) level of Te_Cd in zinc-blende CdTe, alone and with a neighbouring defect", "Capture at the (+2/+1) level of defects on a site of Cd in zinc-blende CdTe", "Capture at the (+2/+1) level of Te on a cation's site, in several hosts"], "method": "Every value is calculated by DFT, and not measured, in our plane-wave PAW DFT code. Each is under its method's name: the screened hybrid HSE06; DD-r²SCAN, which is r²SCAN with a share of 1/ε∞ = 0.133 of unscreened exact exchange; the middle-range hybrid HISS; or plain r²SCAN, whose gap is too narrow. The cell has 216 sites, on r²SCAN's lattice, with one mean-value k-point and smooth cutoffs centred on 330 eV (HSE06 and HISS) and 540 eV (DD-r²SCAN and r²SCAN). The defect's runs and the band edges take large frozen cores for Cd and Te. Each charge's start came from a search of many sites, shapes and spins in r²SCAN and HSE06. HSE06 relaxed those starts. To find two states that a downhill path joins, one charge's structure is then given the other charge and relaxed. Each method relaxed both states at those spins, and followed each along the line through the minima, with closed shells kept unpolarised. Lower electronic states were searched for at both minima's structures, and not at the other points. The points take a looser SCF tolerance than the default, which moved a test's energy by under 0.2 meV. Where the carrier leaves its orbital on the defect, the difference of the two curves is extended as a straight line. Levels have Kumagai and Oba's correction (Phys. Rev. B 89, 195205), and count from that method's own band edges. The ions beyond the cell are added, as a second vibration that a point charge displaces, to the relaxation energies, Huang–Rhys factors, light, barriers and cross-sections. Cross-sections follow Alkauskas, Yan and Van de Walle (Phys. Rev. B 90, 075202), on each method's anharmonic curves. All take HSE06's electron–phonon coupling with the bands within 26 meV of the edge, uncorrected for the cell's charge, and a point charge's Sommerfeld factor at HSE06's harmonic mean mass. That analysis is by our own code. There is no spin–orbit coupling, dispersion term, vibrational entropy or narrowing of the gap by vibrations.", "lab_check": {"result": "This kind missed most of the marks that were set before it was compared with measurements. Only its levels passed. The figures are HSE06's, mostly for Si, Ge and GaN, and no gate oxide or silicon nitride was checked.", "levels": "Passed in HSE06 and DD-r²SCAN, and missed in the other two. 55 of 57 were found, and missed by 0.13 eV on average (10% of the gap), and by up to 0.67. DD-r²SCAN's missed by 0.13, HISS's by 0.18 and r²SCAN's by 0.28. Differences within a host missed by 0.14 eV, which is 90% of their mean size, though those over 0.2 eV had the right sign in 93% of pairs. The only three in oxides (Ga₂O₃ and ZnO) were all about 0.4 eV too shallow (34 to 71% of their depth). HSE06's gaps of GaN and AlN are 8% too narrow, and the other hybrids' 5 to 16% too wide. Oxides' gaps may be further off.", "relaxation_energies": "Missed. 20 were too large by 0.17 eV on average (53% of the measured mean), as an offset and not a factor, and the other hybrids' were larger still. In GaN about 0.07 eV of that comes from how the measured ones are defined. Changes within a host were good to 28%, and those over 0.1 eV had the right sign in 96% of pairs. Ten phonon energies were 37% too low, largely as they leave out the ions beyond the cell.", "light": "Missed. All 16 energies were too low, by 0.45 eV on average (17%; DD-r²SCAN's missed by 12% and HISS's by 11%) and by up to 1.3 in ZnO, though changes over 0.2 eV within a host all had the right sign. Ten widths in GaN were within 11% on average, but their order was unreliable.", "cross_sections": "Missed badly. 30 of 44 got a value. The 16 that release under three times their relaxation energy were off by a median factor of 10, and by up to 10⁵. The other 14 were off by a median factor of about 6,000, and by up to 10¹⁰ or more, nearly all too low, as were all 7 at attractive centres.", "barriers": "Missed. The cross-sections' own had a value for only 11, which missed by 0.02 eV on average, or as much as their size. Of the 16 classical barriers on the curves, 8 were under 0.1 eV, and the rest were 0.12 to 2.3 eV. So a high barrier or a small cross-section here doesn't show that the real capture is slow."}, "known_error": "A random sample, of 69 levels of 25 defects, was repeated in HSE06 in a cell about twice as large, at one k-point. In gaps over 2 eV the levels moved by 0.3% of the gap on average, the relaxation energies by 1.5% of their mean and the barriers by 5% of theirs. In narrower gaps those were 1.3%, 7% and 27%, the last mostly in a few cases. Cross-sections typically moved under twofold, but at worst by over 10⁵ (in Ge). By the later, fuller set of those repeats, about one in nine distances between the minima, and one in seven Huang–Rhys factors, moved by 10% or more. Searching 26 crossings in all coordinates changed their barriers by about 20% of their mean, and lowered 5 by over 0.1 eV. In a small cell, VASP's HSE06 repeated 172 sums of the two relaxation energies to 0.3% of their mean in the wider gaps, and to 0.5% in the narrower. In one more it ended in another electronic state, and was 55% higher. A barrier that rests on an extended curve is rough. Searching 47 defects again, with three times the random moves, found a state that was over 0.1 eV lower at 5 of their 154 stable charges (3%), all in oxides.", "definitions": "Q is the mass-weighted distance along the straight line from the higher charge's minimum (x = 0) to the lower's (x = 1). A charge's relaxation energy is its energy at the other's structure above its own minimum. Its phonon energy is from the cell's curvature along Q about that minimum, and its Huang–Rhys factor counts the phonons in its relaxation. A barrier on the curves is the least classical energy at which the two states meet, with the carrier at its band's edge. Tunnelling or a crossing off the line can make a real activation energy far lower, and a repulsive centre's field adds to it. Marcus's is (released − λ)²/4λ, for the mean relaxation energy λ, where the two are within twofold. A capture is inverted if it releases more than the final charge's relaxation energy. Light's energies are vertical ones, between the level and that band's edge. They're given where they lie in the gap and both charges keep the carrier on the defect, and don't show that it glows. A width is at half height, for a Gaussian. It takes one vibration along the line for all those in the cell, and so is narrower than they would give wherever soft and stiff ones both take part. A cross-section is for direct capture by many phonons alone, into one final structure, and is the coefficient over √(3kT/m), with the density-of-states mass. It leaves out capture through excited or hydrogen-like states, other vibrations, Auger capture and light, so a real one can be far larger. The carrier is taken to be in its band, though many oxides trap holes by themselves. A host's atom between the sites, with an empty site beside it, has sometimes just swung aside by about 1 Å, with its bonds whole. A small v is a vacancy.", "notes_with_values_in_HSE06_unless_they_name_another_method": ["Some of these results are doubtful; see the notes after them."], "band_gap_eV": {"HSE06": 1.51, "DD-r²SCAN": 1.8, "HISS": 1.85, "r²SCAN": 1.17}, "level_above_valence_band_eV": {"HSE06": 0.22, "DD-r²SCAN": 0.26, "HISS": 0.27, "r²SCAN": 0.0}, "distance_between_the_minima_u½Å": {"HSE06": 8.04, "DD-r²SCAN": 8.37, "HISS": 7.69, "r²SCAN": 8.68}, "longest_move_of_an_atom_Å": {"HSE06": 0.59, "DD-r²SCAN": 0.61, "HISS": 0.57, "r²SCAN": 0.63}, "part_of_each_relaxation_energy_from_ions_beyond_the_cell_eV": 0.04, "states": [{"charge": 2, "net_spin_μB": 0, "structure_in_HSE06": "One Te lies on a 4-fold site of Cd, with 4 Te at 2.93 to 2.96 Å.", "relaxation_energy_eV": {"HSE06": 0.6, "DD-r²SCAN": 0.6, "HISS": 0.66, "r²SCAN": 0.46}, "phonon_energy_meV": {"HSE06": 9, "DD-r²SCAN": 9, "HISS": 10, "r²SCAN": 8}, "Huang_Rhys_factor": {"HSE06": 62.0, "DD-r²SCAN": 64.0, "HISS": 62.0, "r²SCAN": 53.0}}, {"charge": 1, "net_spin_μB": 1, "structure_in_HSE06": "One Te lies 0.59 Å from a 4-fold site of Cd, with 4 Te at 2.93 to 3.40 Å.", "relaxation_energy_eV": {"HSE06": 0.74, "DD-r²SCAN": 0.8, "HISS": 0.79, "r²SCAN": 0.71}, "phonon_energy_meV": {"HSE06": 9, "DD-r²SCAN": 9, "HISS": 10, "r²SCAN": 8}, "Huang_Rhys_factor": {"HSE06": 80.0, "DD-r²SCAN": 88.0, "HISS": 79.0, "r²SCAN": 86.0}}], "electron_capture": {"reaction": "Te_Cd(+2) + e⁻ → Te_Cd(+1)", "centre": "attractive", "energy_released_eV": {"HSE06": 1.29, "DD-r²SCAN": 1.54, "HISS": 1.58, "r²SCAN": 1.17}, "barrier_rests_on_an_extended_curve_in": "HSE06, DD-r²SCAN, HISS and r²SCAN", "barrier_on_the_curves_eV": {"HSE06": 0.09, "DD-r²SCAN": 0.16, "HISS": 0.19, "r²SCAN": 0.06}, "Marcus's_barrier_eV": {"HSE06": 0.14, "DD-r²SCAN": 0.25, "HISS": 0.26, "r²SCAN": 0.14}, "emitted_light_eV": {"HSE06": 0.55, "DD-r²SCAN": 0.74, "HISS": 0.79, "r²SCAN": 0.46}, "its_width_at_0_K_eV": {"DD-r²SCAN": 0.23}, "doubts_on_the_cross_section": "An attractive centre often captures much faster through its hydrogen-like states.", "direct_multiphonon_cross_section_at_300_K_cm²": {"HSE06": 3.3e-15, "DD-r²SCAN": 3.3e-16, "HISS": 8.9e-17, "r²SCAN": 1.3e-14}, "its_range_among_the_hybrids_in_decades": 1.6, "in_HSE06": {"coupling_eV_per_u½Å": 0.0053, "coupling_taken_at": "Te_Cd(+1)", "Sommerfeld_factor_at_300_K": 9.5, "coefficient_at_300_K_cm³_per_s": 1.2e-07, "cross_section_cm²": {"150 K": 4.1e-16, "450 K": 5.7e-15}, "its_activation_energy_near_300_K_eV": 0.05}}, "hole_capture": {"reaction": "Te_Cd(+1) + h⁺ → Te_Cd(+2)", "centre": "repulsive", "energy_released_eV": {"HSE06": 0.22, "DD-r²SCAN": 0.26, "HISS": 0.27, "r²SCAN": 0.0}, "barrier_on_the_curves_eV": {"HSE06": 0.07, "DD-r²SCAN": 0.06, "HISS": 0.07, "r²SCAN": 0.16}, "Marcus's_barrier_eV": {"HSE06": 0.08, "DD-r²SCAN": 0.07, "HISS": 0.07, "r²SCAN": 0.14}, "absorbed_light_that_frees_the_carrier_eV": {"HSE06": 0.97, "DD-r²SCAN": 1.05, "HISS": 1.06, "r²SCAN": 0.72}, "direct_multiphonon_cross_section_at_300_K_cm²": {"HSE06": 1.6e-17, "DD-r²SCAN": 2.1e-17, "HISS": 1.4e-17, "r²SCAN": 1.5e-18}, "its_range_among_the_hybrids_in_decades": 0.2, "in_HSE06": {"coupling_eV_per_u½Å": 0.0091, "coupling_taken_at": "Te_Cd(+1)", "Sommerfeld_factor_at_300_K": 0.038, "coefficient_at_300_K_cm³_per_s": 2e-10, "cross_section_cm²": {"150 K": 6e-19, "450 K": 4.6e-17}, "its_activation_energy_near_300_K_eV": 0.09}}, "agreement_between_methods": {"the_level_lies": {"in the gap's lower half": "HSE06, DD-r²SCAN, HISS and r²SCAN"}, "the_lower_barrier_on_the_curves_is": {"neither, within 0.05 eV or both too high": "HSE06", "the hole's": "DD-r²SCAN and HISS", "the electron's": "r²SCAN"}, "the_electron's_capture_is": {"inverted": "HSE06, DD-r²SCAN, HISS and r²SCAN"}, "the_hole's_capture_is": {"not inverted": "HSE06, DD-r²SCAN, HISS and r²SCAN"}, "range_of_λ_among_the_hybrids_as_percent_of_its_mean": 7}, "atoms_in_HSE06": {"orbital_that_takes_the_carrier": "By Löwdin's projections at x = 0.4 and one k-point, which can make like atoms differ, it has 36% on Te1 (mostly p) and 34% on Te2 (mostly p), and 2% on the half of the atoms that is furthest from the defect.", "bonds_and_near_distances_that_change_most_Å_from_+2_to_+1": ["Te2–Te1 2.930 → 3.403", "Te2–Cd4 2.955 → 2.845", "Cd3–Te2 2.955 → 2.845", "Te2–Cd5 2.955 → 2.845", "Cd1–Te3 2.942 → 2.881", "Te4–Cd2 2.941 → 2.881"], "columns": "atom | place at x = 0, in Å from the defect's middle | move to x = 1, in Å | moments at x = 0 and 1, in μB | Bader charges likewise", "nearest_atoms": ["Te1 | 0.00 0.00 0.00 | 0.34 -0.34 0.34 | 0.00 0.40 | 0.43 0.31", "Te2 | -1.69 1.69 -1.69 | 0.07 -0.07 0.07 | 0.00 0.38 | -0.42 -0.49", "Te3 | 1.70 -1.70 -1.72 | 0.06 -0.06 -0.09 | 0.00 0.02 | -0.43 -0.47", "Te4 | 1.70 1.72 1.70 | 0.06 0.09 0.06 | 0.00 0.02 | -0.43 -0.47", "Te5 | -1.72 -1.70 1.70 | -0.08 -0.06 0.06 | 0.00 0.02 | -0.43 -0.47", "Cd1 | 3.35 -3.35 0.08 | -0.01 0.01 -0.07 | 0.00 0.01 | 0.62 0.62", "Cd2 | 3.35 -0.08 3.35 | -0.01 0.07 -0.01 | 0.00 0.01 | 0.62 0.62", "Cd3 | -3.36 3.36 0.09 | 0.08 -0.08 -0.10 | 0.00 0.01 | 0.62 0.62", "Cd4 | -3.36 -0.09 -3.36 | 0.08 0.10 0.08 | 0.00 0.01 | 0.62 0.62", "Cd5 | 0.09 3.36 -3.36 | -0.10 -0.08 0.08 | 0.00 0.01 | 0.62 0.62"]}, "curves_in_HSE06": {"columns": "x | Q in u½Å | the cell's energy in eV above its own minimum, of Te_Cd(+2) | of Te_Cd(+1). Brackets mark a point that the curve leaves out, as one charge's electrons are changing their state there or before it, and a dash one that wasn't obtained.", "points": ["-1.44 | -11.60 | 2.694 | (3.086)", "-1.17 | -9.42 | 1.484 | (1.905)", "-0.86 | -6.91 | 0.669 | (1.145)", "-0.47 | -3.76 | 0.168 | (0.740)", "0.00 | 0.00 | 0.000 | (0.703)", "0.20 | 1.61 | 0.026 | 0.455", "0.40 | 3.22 | 0.100 | 0.250", "0.60 | 4.82 | 0.219 | 0.108", "0.80 | 6.43 | 0.376 | 0.026", "1.00 | 8.04 | 0.561 | 0.000", "1.46 | 11.73 | (0.871) | 0.114", "1.97 | 15.84 | – | 0.409", "2.48 | 19.95 | – | 0.876", "2.99 | 24.05 | – | 1.604"]}, "host_crystal": {"primitive_cell_Å": ["3.2787 -3.2787 0.0000", "-3.2787 0.0000 -3.2787", "3.2787 3.2787 0.0000"], "supercell_matrix": [[-3, -6, -3], [-3, 0, 3], [-3, 0, -3]], "nearest_image_Å": 19.7, "means_over_directions_in_r²SCAN": {"optical_permittivity": 7.52, "static_permittivity": 10.7, "mean_longitudinal_optical_phonon_meV": 20}, "masses_of_one_band_and_valley_in_HSE06": {"electron": {"density_of_states": 0.097, "harmonic_mean": 0.097}, "hole": {"density_of_states": 0.79, "harmonic_mean": 0.22}}}, "notes_on_the_results": {"notes_with_values_in_HSE06_unless_they_name_another_method": ["At the other charge's structure Te_Cd(+2) has a lower electronic state than the one whose values are given: by 0.08 eV in DD-r²SCAN (net spin 2 μB), 0.11 eV in HISS (net spin 0 μB) and 0.09 eV in r²SCAN (net spin 1.8 μB).", "In HSE06, HISS and r²SCAN the carrier changes its orbital on the defect between the minima. The curves keep to one orbital, so barriers beyond that change are less sure.", "In DD-r²SCAN and r²SCAN an atom moves by over 0.6 Å, so one straight vibration describes the change only roughly."]}, "run_times": ["HSE06 relaxation and search for lower electronic states in our DFT code, 3 runs (216 atoms): 38 to 61 s each on one H100.", "HSE06 in our DFT code: both charges' relaxations, the points of both curves, and the searches for lower electronic states (216 atoms): 695 s on one H100.", "HSE06 relaxation of the perfect supercell, and band edges in the primitive cell, in our DFT code (216 atoms): 21 s on one H100.", "HSE06 electron–phonon couplings with the band edges in our DFT code (216 atoms): 230 s on one H100.", "DD-r²SCAN in our DFT code: both charges' relaxations, the points of both curves, and the searches for lower electronic states (216 atoms): 1,725 s on one H100.", "DD-r²SCAN relaxation of the perfect supercell, and band edges in the primitive cell, in our DFT code (216 atoms): 25 s on one H100.", "HISS in our DFT code: both charges' relaxations, the points of both curves, and the searches for lower electronic states (216 atoms): 603 s on one H100.", "HISS relaxation of the perfect supercell, and band edges in the primitive cell, in our DFT code (216 atoms): 27 s on one H100.", "r²SCAN in our DFT code: both charges' relaxations, the points of both curves, and the searches for lower electronic states (216 atoms): 11,143 s on 32 vCPUs (Intel Xeon 6975P-C).", "r²SCAN relaxation of the perfect supercell, and band edges in the primitive cell, in our DFT code (216 atoms): 107 s on 32 vCPUs (Intel Xeon)."]}